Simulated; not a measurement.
{"formula": "Fe5O8", "space_group": "C2/m", "property": "magnetocrystalline anisotropy and orbital moments", "method": {"name": "r²SCAN with spin–orbit coupling, in the projected form, by second variation, without the spins' canting", "program": "dft", "known_error": "Our tests hardly cover such a crystal, and so don't give its error. r²SCAN has no unique form for spins that can tilt. On 60 random magnets with small cells, in the DFT code but with older PAW data and coarser k-meshes, the spin–orbit part in its multicollinear form, which we trust less, differed from the projected form's by a median of 21%, and had the other sign for 6."}, "notes": ["These values belong to the calculated collinear order, which may well not be the real one, and another order would have others.", "In the calculated order, spins are parallel out to 2.81 Å, and opposed in all of the Fe1–Fe3 pairs at 2.88 Å and in none of the Fe1–Fe2 pairs at 2.93 Å. An element's sites are numbered as they come in the structure. The real crystal's pattern can be another.", "The anisotropy field is 2K/M, the magnetic hardness is √(K/μ₀M²), and the bound on the energy product is for a coercivity as large as that field.", "The anisotropy is for 0 K, and includes the dipolar energy. We haven't tested the orbital moments against measurements.", "The remaining notes are on the crystal's structure and ground state.", "In our tests on oxides, the gap in r²SCAN with a U missed measured ones by 0.5 eV on average, and was about as often too wide as too narrow.", "r²SCAN+U can choose the wrong magnetic order, or give one to a crystal that really has none."], "caution": "Some of these results are doubtful; see the notes after them.", "structure": {"cell": {"a": 9.654, "b": 5.815, "c": 5.033, "beta": 96.66}, "sites": [["Fe", "2a", 0, 0, 0], ["Fe", "4h", 0, 0.2582, 0.5], ["Fe", "4i", 0.2924, 0, 0.9339], ["O", "4i", 0.0996, 0, 0.3271], ["O", "4i", 0.3918, 0, 0.6438], ["O", "8j", 0.1285, 0.2293, 0.8576]], "relaxed_in": "r²SCAN+U (U = 2.5 eV on Fe)", "starting_structure": "a guess, made by putting other elements into another crystal's structure, and relaxing or resizing it with learned potentials"}, "values": {"anisotropy_constant_MJ_per_m3": 0.82, "anisotropy_energy_meV_per_magnetic_atom": 0.14, "easy_axis": "b", "hard_axis": "[0.23 0 1]", "direction_is_clear_of_the_known_error": null, "anisotropy_field_T": 6.2, "magnetic_hardness_parameter": 3.06, "bound_on_the_energy_product_kJ_per_m3": 22, "spin_magnetisation_T": 0.33, "orbital_moments_μB": {"spins along b": {"Fe1": 0.006, "Fe2": 0.015, "Fe3": 0.018, "O1": 0.005, "O2": -0.002}, "spins along [3 0 −2]": {"Fe1": 0.007, "Fe2": 0.016, "Fe3": 0.019, "O1": 0.005, "O2": 0.002}}}, "ground_state": {"method": "r²SCAN+U", "program": "dft", "energy_above_hull_meV_per_atom": 83, "magnetic_order": "ferrimagnetic"}, "notes_on_the_results": {"notes": ["These values may be far off, even in sign, since it is an insulator whose Fe has 4 of one spin's d orbitals, and none of the other's, over 80% full.", "Spin–orbit coupling is added to the collinear state by second variation. In r²SCAN the spin moments within atomic spheres are Fe1 3.06, Fe2 3.77, Fe3 −3.60, O1 0.23, O2 0.05 μB. This calculation leaves out the U, so its moments and gap differ from the ground state's. Without spin–orbit coupling, and on a rough k-mesh, the gap is about 0.4 eV.", "The easiest direction comes out as b. Spins along [3 0 −2] cost 0.144 meV per magnetic atom more, and along [0.23 0 1], the hardest, 0.316. The barrier between the first two is K = 0.82 MJ/m³. In our tests on insulators semilocal functionals have missed by as much as this K, so which direction is easiest is in some doubt.", "In meV per magnetic atom, the energy along [3 0 −2] less that along b is made of +0.039 from spin–orbit coupling in second variation and +0.106 from the dipolar fields between the atoms (without a sample's shape). Half the change in each element's spin–orbit energy is Fe +0.036, O +0.003. That splits what two elements cause together equally between them, and would add up to the first part if second order were exact.", "Orbital moments are means over a site's atoms, projected on orthogonalised (Löwdin) atomic orbitals, in second variation, and positive where parallel to the atom's spin.", "The dipolar part is summed over the spin density of the run without spin–orbit coupling. It leaves out each atom's field on itself, taking an atom to be all the points that lie nearest to it. With touching spheres as the atoms, it would be +0.102 meV per magnetic atom, in place of +0.106.", "In its projected form, r²SCAN sees the spin density only along the direction that is being tested, so a tilt of the spins away from that direction has no exchange field. Symmetry lets the spins cant when they lie along some of these directions. The projected form leaves out the energy of that canting, which can exceed the whole anisotropy, and reverse its sign. Second variation in the multicollinear form, which includes canting but can also give an ion a false anisotropy, above all one of spin ½, comes out unstable, so the collinear order may be no minimum.", "The finest k-mesh has 1,080 points, with a smearing of 0.05 eV. The directions are compared by their free energies at that smearing. The PAW data and the cutoff, of 594 eV, are the defaults of the DFT code.", "The remaining notes are on the crystal's structure and ground state.", "The crystal's relaxation moved far from the starting structure.", "Another structure of this formula, one from the Materials Project in space group P4_332, lies 8 meV per atom below the crystal."]}, "run_times": {"this_property": ["r²SCAN single point (13 atoms, 135 k-points, spin-polarised): 39 s on 4 vCPUs (Intel Xeon).", "NumPy and SciPy, dipolar sum over the spin density: 13 s on 4 vCPUs (Intel Xeon).", "r²SCAN single point with force-theorem magnetic anisotropy, continued from the converged state, 2 runs (13 atoms, 135 k-points, 1,080-point k-mesh for the non-self-consistent bands, spin-polarised): 6.6 to 9.0 min each on 4 vCPUs (Intel Xeon).", "Together these used 66 vCPU-minutes."]}}